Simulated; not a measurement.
{"formula": "RbPdP", "space_group": "C2/m", "property": "relaxed structure and formation energy", "method": {"name": "r²SCAN+rVV10", "program": "dft"}, "notes": ["The hull is built from a list of measured and predicted phases of these elements, in the same method. Most of those were relaxed by a learned potential and then loosely by DFT, which in a few left the potential's cell as it was.", "In our tests the cohesive energies of 22 transition metals missed by 0.4 eV per atom on average, and a compound carries its elements' errors in proportion.", "The states at the Fermi level are averaged over about 0.1 eV.", "The formation energy is relative to bcc Rb, fcc Pd (ferromagnetic in r²SCAN+rVV10, unlike the real metal; the moments lower that metal by about 10 meV per Pd atom) and black P (measured enthalpies usually start from red P or else from white P, which lies higher).", "Our list of phases has no other structure of this formula, so none was compared."], "structure": {"cell": {"a": 12.769, "b": 4.242, "c": 6.46, "beta": 107.66}, "sites": [["Rb", "4i", 0.0978, 0, 0.2988], ["Pd", "4i", 0.2074, 0, 0.8738], ["P", "4i", 0.3642, 0, 0.1848]], "relaxed_in": "r²SCAN+rVV10", "before_relaxation": {"source": "a calculated one from the Alexandria database", "space_group": "P-1", "cell": {"a": 4.296, "b": 6.681, "c": 6.813, "alpha": 106.81, "beta": 108.34, "gamma": 90.45}, "sites": [["Rb", "2i", 0.1023, 0.3014, 0.1962], ["Pd", "2i", 0.2067, 0.8747, 0.4163], ["P", "2i", 0.3645, 0.1833, 0.7249]]}}, "values": {"formation_energy_eV_per_atom": -0.504, "energy_above_hull_meV_per_atom": 58, "cohesive_energy_eV_per_atom": 3.44, "band_gap_eV": 0.0, "states_at_fermi_level_per_eV_per_atom": 0.34, "unenhanced_sommerfeld_coefficient_mJ_per_K2_per_mol_of_atoms": 0.81, "density_g_per_cm3": 4.44, "volume_Å3_per_atom": 27.79, "magnetic_order": "none", "dimensions_of_bonding": 3, "is_polar": false, "nearest_neighbours_Å": {"Pd–P": 2.3, "Rb–Pd": 3.44}, "neighbours": {"Rb": "5 Pd at 3.44 to 3.71 Å, 7 P at 3.55 to 3.93 Å and 4 Rb (1 at 3.91, 1 at 4.11 and 2 at 4.24 Å)", "Pd": "3 P (2 at 2.30 and 1 at 2.37 Å), 2 Pd at 2.70 Å and 5 Rb at 3.44 to 3.71 Å", "P": "3 Pd (2 at 2.30 and 1 at 2.37 Å) and 7 Rb at 3.55 to 3.93 Å"}, "lowest_mixture_of_other_formulas": [{"formula": "Rb2Pd3P2", "space_group": "P1", "share_of_atoms": 0.583, "formation_energy_eV_per_atom": -0.518, "structure_is_by_analogy": true}, {"formula": "Rb2PdP2", "space_group": "Cmcm", "share_of_atoms": 0.417, "formation_energy_eV_per_atom": -0.622, "structure_is_from": "the Materials Project"}], "energy_above_that_mixture_meV_per_atom": 58}, "notes_on_the_results": {"notes": ["DFT reaches this structure both by itself and after a learned potential has taken the relaxation's first steps. No distortion of lower symmetry was looked for, except any that an order of spins or orbitals brings, so the crystal may be unstable against one.", "The crystal's relaxation began in space group P-1 with 6 atoms in the primitive cell, and ended within 0.03 Å of the higher symmetry of space group C2/m.", "Through its 3 P, Pd shares edges with 2 Pd, and corners with 2 Pd (Pd–P–Pd 135°). That count leaves out Rb.", "No lower state came from starting with parallel or opposed spins. The first, coarse run had moments, which died in the relaxation."], "on_the_method": {"known_error": "On compounds with a large volume per atom in our tests, it missed measured formation enthalpies by 0.06 eV per atom and volumes by 1.7% on average. Its competing phases and elements may have used any of our builds. Put on one zero, their energies agreed within 0.13 meV per atom in nine of ten, but about one magnetic run in fifty ended in another state."}}, "run_times": {"relaxation_and_ground_state": ["The learned potential PET-MAD, first guess at the structure, which DFT may not use (6 atoms): 20 s on 4 vCPUs (AMD EPYC).", "r²SCAN+rVV10 single point, 3 runs (6 atoms): from 12 s to 15 s (both of those: 60 k-points, spin-polarised) on 4 vCPUs (Intel Xeon), summing to 41 s.", "r²SCAN+rVV10 single point, 12 runs (light settings): from 7 s (6 atoms, 210 k-points, spin-polarised) to 14 s (12 atoms, 120 k-points, spin-polarised) on 16 vCPUs (Intel Xeon), summing to 2.0 min.", "r²SCAN+rVV10 relaxation, 4 runs (6 atoms): from 7 s (96 k-points, 5 steps) to 48 s (240 k-points, spin-polarised, 10 steps) on 16 vCPUs (Intel Xeon), summing to 2.0 min.", "r²SCAN+rVV10 single point with band energies (6 atoms, 288 k-points, bands at 751 k-points): 12 s on 16 vCPUs (Intel Xeon).", "Together these used 72 vCPU-minutes."]}}